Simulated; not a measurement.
{"formula": "Ca6PN2", "space_group": "C2/m", "property": "magnetic ground state among collinear orders", "method": {"name": "r²SCAN", "program": "dft", "known_error": "On metals with no moment on V to Ni or in an f shell in our tests, it told rightly whether a magnet has a net moment or is an antiferromagnet in 4 of 7, gave moments to 7 of 18 that have no magnetic order, and made weak magnets' moments several times too large. Its competing phases and elements may have used any of our builds. Put on one zero, their energies agreed within 0.13 meV per atom in nine of ten, but about one magnetic run in fifty ended in another state."}, "notes": ["The moments are spins alone, and a site's is that within a sphere whose radius is about 0.4 of its atom's shortest bond.", "A label such as Ca1 counts that element's sites, in the structure's order.", "The polarisation is averaged over about 0.1 eV.", "r²SCAN can give a metal moments that are too large, or that the real one lacks, and can choose the wrong order."], "caution": "Some of these results are doubtful; see the notes after them.", "structure": {"cell": {"a": 12.594, "b": 4.843, "c": 8.613, "beta": 123.22}, "sites": [["Ca", "4i", 0.0286, 0, 0.6936], ["Ca", "4i", 0.2904, 0, 0.4177], ["Ca", "4i", 0.3435, 0, 0.9016], ["P", "2a", 0, 0, 0], ["N", "4i", 0.1784, 0, 0.5862]], "relaxed_in": "r²SCAN", "starting_structure": "a calculated one from the Alexandria database"}, "values": {"magnetic_order": "ferromagnetic", "kind_of_order_is_decided_in_this_method": true, "net_moment_μB_per_formula_unit": 1.0, "magnetisation_T": 0.053, "site_moments_μB": {"Ca1": [0.05, -0.02], "Ca3": 0.04, "P": 0.05}, "spin_polarisation_at_fermi_level_percent": 26, "list_of_orders": [{"order": "parallel spins", "energy_meV_per_magnetic_atom": -1.4}, {"order": "no moments", "energy_meV_per_magnetic_atom": 24}]}, "ground_state": {"method": "r²SCAN", "program": "dft", "energy_above_hull_meV_per_atom": 92}, "notes_on_the_results": {"notes": ["By their coarse meshes of k-points, the list's energies can be several meV off.", "This is the lowest state found from eight collinear starts. The list's distances and energies, per magnetic atom, are from rougher runs with fewer k-points, on the structure to which parallel spins first relaxed. The lowest of them is this state. The atoms that count as magnetic here are half of the Ca, all of the P and half of the N.", "Parallel spins gain 5.8 meV per magnetic atom by a distortion that changes the crystal's symmetry, to which an opposed start led. No other order was obtained there, so none is compared with it.", "A distortion to a lower symmetry shifts atoms by up to 0.02 Å, which is averaged out in the structure that is given.", "It isn't a half-metal: the majority spin has a gap of 0.31 eV, but the bands that touch have opposite spins.", "The ground state's bands, in r²SCAN, touch or overlap only slightly, and that functional can close a real gap."]}}